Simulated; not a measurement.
{"formula": "SrLa2Te4", "space_group": "I-42d", "property": "effective masses", "method": {"name": "r²SCAN+rVV10 without spin–orbit coupling or phonons, as the bare bands' conductivity masses, averaged over each edge's carriers at 300 K", "program": "The DFT code and BoltzTraP2 26.3.1", "known_error": "In our tests against HSE06 with spin–orbit coupling, r²SCAN's mean masses were 8% off for the electrons of 12 semiconductors and 13% off for the holes of nine, which were mostly too light."}, "notes": ["A carrier's mass is the harmonic mean over directions.", "The distance to the next band is the least at one k-point, among the states within 0.1 eV of the edge.", "Spin–orbit coupling on its heavy atoms can change the masses markedly.", "The remaining notes are on the crystal's structure and ground state.", "The gap in r²SCAN+rVV10 is typically 20 to 30% too narrow, by our tests.", "With spin–orbit coupling a gap in r²SCAN+rVV10 is usually too narrow, so it needn't be nearer the real one than the gap without."], "values": {"electron_mass_mₑ": 0.61, "electron_masses_by_direction_mₑ": {"in the ab plane": 0.75, "along c": 0.45}, "electron_density_of_states_mass_mₑ": 0.58, "effective_density_of_conduction_states_at_300_K_per_cm3": 1.1e+19, "conduction_bottom_at": "Γ", "distance_to_the_next_conduction_band_eV": 0.03, "hole_mass_mₑ": 0.76, "hole_masses_by_direction_mₑ": {"in the ab plane": 0.53, "along c": 5.4}, "hole_density_of_states_mass_mₑ": 3.2, "effective_density_of_valence_states_at_300_K_per_cm3": 1.4e+20, "valence_top_at": "Γ", "distance_to_the_next_valence_band_eV": 0.0}, "structure": {"cell": {"a": 9.743, "c": 9.747}, "sites": [["Sr", "4a", 0, 0, 0], ["La", "8d", 0.3722, 0.25, 0.125], ["Te", "16e", 0.0759, 0.1741, 0.3049]], "relaxed_in": "r²SCAN+rVV10", "starting_structure": "a calculated one, made by putting other elements into a structure from the Materials Project or the Crystallography Open Database and relaxing it with the learned potential PET-OMat"}, "ground_state": {"method": "r²SCAN+rVV10", "program": "dft", "energy_above_hull_meV_per_atom": 0, "magnetic_order": "none"}, "notes_on_the_results": {"notes": ["Two bands meet at the valence top, to within 5 meV."]}, "run_times": {"this_property": ["r²SCAN+rVV10 single point with band energies, 2 runs (14 atoms, 3×3×3 k-mesh): 19 s (bands at 1 k-point) and 35 s (bands at 18 k-points) on 4 vCPUs (AMD EPYC).", "r²SCAN+rVV10 single point with band energies, 5 runs (14 atoms, 3×3×3 k-mesh): from 48 s (bands at 112 k-points) to 78 s (bands at 320 k-points) on 16 vCPUs (AMD EPYC), summing to 5.6 min.", "BoltzTraP2, band interpolation and Boltzmann transport (14 atoms, 9 bands, 594 irreducible k-points): 11 s on 4 vCPUs (AMD EPYC).", "Together these used 94 vCPU-minutes."]}}